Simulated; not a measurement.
{"material": "amorphous SiO₂/largely crystalline HfO₂ with an oxide layer of 50% Mo and 50% Ta", "family": "dipole layers between amorphous silica and largely crystalline hafnia", "design": {"dopant": "Mo", "codopant": "Ta", "share": 50}, "added_cations_1e14_per_cm2": {"Mo": 3.63, "Ta": 3.63}, "method": "Learned potentials made this structure. NEP89 quenched the two films, and PET-MAD relaxed them, and then, with every mass set to 25 u, melted the middle of the stack at 5000 K, held it at 3200 K for 4.5 ps, cooled it to 1400 K in 9 ps and then to 100 K, and relaxed it. r²SCAN at 500 eV (PAW, Γ point, dipole correction) then relaxed it for up to 12 steps, towards 0.12 eV/Å. Atoms tagged 0 stayed where the potentials put them, and those tagged 2 moved as one body. The undoped stacks' and crystalline oxides' values were calculated beforehand in the DFT code, with the same PAW files. A threshold shift is the vacuum step of a blank, which is the same stack with a layer of HfO₂, less this stack's.", "check_against_measurements": "This method missed its check: for six elements, differences between mean shifts were 0.32 V off, where 0.25 was allowed and predicting no change gives 0.44. That supports a large change's direction, and not its size. The other quantities are unchecked. No measured shift was compared for Mo.", "limits": "There is no silicon channel, gate metal or fixed charge, and the layer was put at the interface by hand. The potentials have no explicit long-range electrostatics. PET-MAD's energies favour large dipoles more than r²SCAN's do, so it probably exaggerates differences between layers. The slab's free faces can set its gap. The melt's height is fixed by an assumed volume for each oxide, which the added thickness mostly repeats.", "note": "This is one small glass. Its step scatters from glass to glass by 0.6 to 1.2 V, depending on the layer, so only the mean of many is a prediction. A state's shares are as the DFT code divides it among the atoms, and another division would give other shares.", "zero_of_the_shifts": "The blank only adds HfO₂ to HfO₂, which should shift nothing, yet its vacuum step lies 0.26 ± 0.05 V from that of the stack with no layer, for an unknown cause. So the zero of these shifts is unsure by about that much, and those from the blank were mostly more negative than the measured ones.", "threshold_shift_of_all_cells_V": {"mean": -0.344, "standard_error": 0.074, "cells": 125, "mean_from_the_stack_with_no_layer": -0.078}, "r2SCAN": {"vacuum_step_hafnia_less_silica_eV": -0.351, "slab_gap_eV": 2.184, "highest_filled_state_shares": {"O": 0.95, "Si": 0.0, "Hf": 0.05, "Mo": 0.0, "Ta": 0.0}, "lowest_empty_state_shares": {"O": 0.4, "Si": 0.02, "Hf": 0.01, "Mo": 0.57, "Ta": 0.0}, "threshold_shift_V": -1.018, "largest_force_left_eV_per_angstrom": 0.098, "dopants": {"Mo": {"effective_coordination_number": 4.04, "oxygen_bond_angstrom": 1.799, "share_of_its_oxygens_on_Si": 0.17, "share_of_its_oxygens_on_Hf": 0.5}, "Ta": {"effective_coordination_number": 4.8, "oxygen_bond_angstrom": 1.936, "share_of_its_oxygens_on_Si": 0.4, "share_of_its_oxygens_on_Hf": 0.65}}, "Si_O_Si_bridges": 41, "oxygens_on_one_Si": 14, "O_O_bonds": 0}, "structure_from_the_learned_potentials": {"cell_angstrom": [10.5, 10.5, 30.0], "elements": "O O Si O O O O Si Si O O Si O O O Si O O Si Si Si O O Si O O O Si O O Si Si O O O O O Si Si O O O Si Si O O Si O O Si O O O O O O O O O Si O Si Si O O O O Si Si O O Si Hf O O O Hf Hf O O O Hf O Hf O Hf Hf O O Hf Hf O O O O Hf O O O O Hf Hf O Hf Hf O O O O O O O O O Hf Hf Hf Hf O O O O O Hf O O Hf O O O O Hf O O O Hf Hf O O O Hf O O O O O Mo O O O Ta O O O O Ta Mo O O O Mo O O O O O O Mo Ta O Ta O O O", "tags": "100010111010110001101101111100110011101101010001000101011110010100001000112212121111212222222122211212122112112211121222122111111112122211221221111111111111111111111111111111", "positions_angstrom": [[6.631, 2.979, 11.368], [0.514, 7.755, 7.86], [7.578, 5.099, 5.898], [5.448, 2.96, 7.253], [0.759, 2.723, 12.644], [6.96, 9.418, 5.681], [4.826, 6.014, 13.474], [0.452, 4.293, 12.49], [3.484, 10.483, 9.312], [1.35, 4.02, 5.314], [3.104, 1.744, 12.962], [0.034, 3.964, 6.298], [9.775, 4.379, 11.374], [5.251, 0.841, 11.562], [3.249, 5.728, 5.544], [6.077, 6.374, 8.152], [7.47, 6.648, 5.325], [9.738, 6.222, 9.465], [1.537, 1.503, 13.347], [3.808, 7.034, 6.308], [6.62, 3.621, 9.897], [5.826, 6.79, 9.724], [5.039, 7.69, 5.48], [9.672, 8.68, 16.818], [0.997, 7.665, 11.266], [1.213, 1.324, 14.939], [7.54, 2.68, 8.92], [4.907, 7.902, 10.468], [6.71, 7.757, 7.585], [0.316, 5.029, 7.49], [7.854, 1.076, 8.984], [3.799, 0.533, 12.142], [4.504, 6.445, 7.682], [2.979, 3.756, 7.385], [7.5, 4.984, 10.106], [2.91, 0.27, 10.796], [8.769, 6.729, 11.817], [4.164, 3.02, 8.21], [8.902, 5.538, 10.658], [0.011, 8.19, 13.921], [4.05, 3.232, 5.062], [1.876, 6.014, 9.413], [5.555, 2.891, 5.646], [9.765, 4.145, 15.206], [9.461, 0.794, 8.492], [3.743, 1.508, 8.618], [9.966, 0.881, 6.963], [7.624, 0.66, 10.528], [0.534, 10.145, 6.65], [2.902, 4.169, 5.794], [2.411, 9.718, 8.39], [4.589, 9.246, 9.575], [6.595, 4.036, 5.134], [8.829, 5.05, 16.158], [0.008, 2.388, 6.686], [7.294, 1.278, 13.188], [5.561, 8.23, 11.913], [3.525, 7.154, 11.095], [9.338, 9.512, 11.765], [0.559, 6.25, 8.501], [9.084, 4.483, 5.733], [6.753, 1.397, 11.711], [1.488, 8.949, 7.304], [1.711, 5.22, 11.963], [8.576, 0.774, 6.153], [6.12, 1.372, 5.471], [6.996, 5.216, 7.434], [7.029, 0.372, 6.407], [2.08, 6.45, 10.961], [2.605, 8.134, 6.418], [6.599, 0.377, 8.032], [6.583, 7.89, 5.961], [1.602, 9.479, 14.733], [2.969, 9.127, 21.268], [6.531, 5.572, 24.93], [1.612, 0.324, 23.124], [4.004, 3.927, 20.855], [2.723, 9.07, 23.406], [3.562, 0.47, 18.791], [9.389, 3.822, 22.926], [8.742, 5.573, 21.257], [8.064, 5.449, 17.929], [5.753, 9.777, 17.44], [9.594, 3.76, 20.716], [4.089, 2.074, 24.895], [1.006, 6.348, 18.444], [0.137, 0.32, 24.512], [4.142, 0.324, 22.93], [9.338, 2.073, 24.886], [2.726, 2.073, 23.415], [7.973, 5.571, 23.402], [9.336, 5.576, 24.882], [6.532, 9.066, 24.931], [5.886, 0.308, 20.282], [1.28, 2.072, 24.938], [5.388, 0.318, 24.515], [4.14, 3.82, 22.931], [10.478, 9.336, 20.625], [5.65, 8.178, 14.971], [6.858, 3.819, 23.124], [3.325, 7.224, 20.621], [5.386, 7.318, 24.509], [9.114, 2.726, 14.722], [5.387, 3.819, 24.516], [7.975, 2.07, 23.408], [5.14, 8.146, 19.716], [2.732, 5.427, 21.395], [1.609, 3.821, 23.125], [3.016, 6.911, 18.635], [1.11, 7.022, 20.314], [9.387, 7.32, 22.919], [6.859, 0.32, 23.121], [8.224, 3.57, 19.106], [2.993, 2.326, 16.948], [7.142, 1.822, 15.07], [0.134, 3.821, 24.514], [6.824, 9.24, 19.376], [2.723, 5.573, 23.409], [1.279, 5.574, 24.932], [9.391, 0.325, 22.924], [7.954, 8.787, 21.004], [4.137, 7.319, 22.925], [6.532, 2.068, 24.935], [3.933, 0.307, 20.712], [6.832, 7.326, 17.793], [0.258, 2.112, 20.786], [9.626, 0.551, 20.841], [8.416, 1.61, 16.769], [4.556, 5.854, 16.321], [5.797, 2.955, 20.586], [9.351, 6.691, 18.917], [0.134, 7.321, 24.506], [0.353, 3.447, 16.222], [1.606, 7.322, 23.114], [4.089, 9.069, 24.881], [7.973, 9.07, 23.401], [5.057, 6.426, 18.293], [0.334, 4.415, 19.055], [6.857, 7.32, 23.113], [1.281, 9.068, 24.931], [9.659, 7.491, 20.802], [9.338, 9.072, 24.876], [4.087, 5.574, 24.886], [6.244, 4.854, 18.073], [2.876, 3.535, 19.22], [0.478, 7.81, 17.157], [9.998, 8.067, 12.251], [3.169, 2.045, 21.318], [3.894, 9.805, 13.189], [4.82, 5.654, 20.14], [4.226, 0.594, 16.996], [8.211, 2.215, 21.307], [7.466, 10.28, 15.272], [5.27, 1.356, 15.63], [1.238, 10.428, 13.0], [4.485, 7.972, 13.525], [4.792, 4.832, 14.877], [10.404, 9.994, 16.06], [10.431, 4.894, 13.922], [0.57, 1.759, 17.935], [1.811, 3.347, 17.817], [3.412, 3.899, 14.674], [6.261, 3.792, 14.936], [5.023, 3.8, 9.442], [2.736, 7.846, 14.227], [8.494, 9.246, 17.81], [3.04, 10.028, 16.07], [6.966, 2.153, 19.49], [6.996, 8.815, 16.192], [8.127, 0.653, 19.389], [10.186, 1.535, 16.302], [8.649, 7.886, 15.798], [5.938, 1.937, 18.132], [2.008, 4.984, 17.164]]}, "structure_after_r2SCAN": {"cell_angstrom": [10.5, 10.5, 30.0], "elements": "O O Si O O O O Si Si O O Si O O O Si O O Si Si Si O O Si O O O Si O O Si Si O O O O O Si Si O O O Si Si O O Si O O Si O O O O O O O O O Si O Si Si O O O O Si Si O O Si Hf O O O Hf Hf O O O Hf O Hf O Hf Hf O O Hf Hf O O O O Hf O O O O Hf Hf O Hf Hf O O O O O O O O O Hf Hf Hf Hf O O O O O Hf O O Hf O O O O Hf O O O Hf Hf O O O Hf O O O O O Mo O O O Ta O O O O Ta Mo O O O Mo O O O O O O Mo Ta O Ta O O O", "tags": "100010111010110001101101111100110011101101010001000101011110010100001000112212121111212222222122211212122112112211121222122111111112122211221221111111111111111111111111111111", "positions_angstrom": [[6.533, 2.868, 11.348], [0.514, 7.755, 7.86], [7.578, 5.099, 5.898], [5.448, 2.96, 7.253], [0.951, 2.776, 12.571], [6.96, 9.418, 5.681], [5.012, 5.958, 13.391], [0.556, 4.326, 12.485], [3.524, 10.462, 9.288], [1.35, 4.02, 5.314], [3.246, 1.715, 12.916], [0.034, 3.964, 6.298], [9.832, 4.379, 11.415], [5.389, 0.602, 11.724], [3.249, 5.728, 5.544], [6.077, 6.374, 8.152], [7.47, 6.648, 5.325], [9.744, 6.184, 9.47], [1.668, 1.532, 13.298], [3.808, 7.034, 6.308], [6.616, 3.595, 9.926], [5.864, 6.775, 9.723], [5.039, 7.69, 5.48], [9.955, 8.598, 16.716], [1.02, 7.756, 11.101], [1.445, 1.364, 14.896], [7.542, 2.672, 8.933], [4.943, 7.914, 10.434], [6.71, 7.757, 7.585], [0.316, 5.029, 7.49], [7.861, 1.069, 8.981], [3.875, 0.432, 12.175], [4.504, 6.445, 7.682], [2.979, 3.756, 7.385], [7.525, 4.933, 10.203], [3.026, 0.209, 10.797], [8.852, 6.741, 11.838], [4.164, 3.02, 8.21], [8.939, 5.525, 10.706], [0.298, 8.133, 13.83], [4.05, 3.232, 5.062], [1.904, 6.017, 9.359], [5.555, 2.891, 5.646], [9.99, 4.08, 15.226], [9.461, 0.794, 8.492], [3.743, 1.508, 8.618], [9.966, 0.881, 6.963], [7.663, 0.612, 10.507], [0.534, 10.145, 6.65], [2.902, 4.169, 5.794], [2.411, 9.718, 8.39], [4.645, 9.23, 9.489], [6.595, 4.036, 5.134], [9.034, 4.978, 16.157], [0.008, 2.388, 6.686], [7.521, 1.3, 13.144], [5.589, 8.265, 11.876], [3.557, 7.181, 11.016], [9.354, 9.544, 11.908], [0.559, 6.25, 8.501], [9.084, 4.483, 5.733], [6.828, 1.316, 11.733], [1.488, 8.949, 7.304], [1.742, 5.327, 11.924], [8.576, 0.774, 6.153], [6.12, 1.372, 5.471], [6.996, 5.216, 7.434], [7.029, 0.372, 6.407], [2.101, 6.521, 10.889], [2.605, 8.134, 6.418], [6.599, 0.377, 8.032], [6.583, 7.89, 5.961], [1.935, 9.45, 14.589], [3.324, 9.006, 21.269], [6.897, 5.456, 24.934], [1.978, 0.208, 23.128], [4.33, 3.813, 20.848], [3.089, 8.955, 23.41], [3.898, 0.346, 18.795], [9.755, 3.707, 22.93], [9.064, 5.45, 21.261], [8.317, 5.35, 17.943], [6.062, 9.685, 17.409], [9.905, 3.64, 20.721], [4.454, 1.958, 24.898], [1.304, 6.258, 18.41], [0.502, 0.205, 24.515], [4.508, 0.209, 22.934], [9.703, 1.958, 24.89], [3.092, 1.958, 23.419], [8.339, 5.456, 23.406], [9.702, 5.461, 24.886], [6.898, 8.951, 24.935], [6.23, 0.199, 20.281], [1.646, 1.956, 24.942], [5.753, 0.202, 24.519], [4.505, 3.705, 22.935], [10.812, 9.22, 20.63], [5.857, 8.145, 14.925], [7.224, 3.704, 23.127], [3.625, 7.108, 20.596], [5.752, 7.203, 24.512], [9.358, 2.674, 14.698], [5.753, 3.704, 24.52], [8.34, 1.955, 23.412], [5.482, 8.03, 19.67], [3.064, 5.308, 21.394], [1.975, 3.706, 23.129], [3.311, 6.837, 18.598], [1.423, 6.894, 20.29], [9.752, 7.205, 22.923], [7.225, 0.204, 23.125], [8.529, 3.461, 19.106], [3.27, 2.212, 16.964], [7.4, 1.751, 15.056], [0.5, 3.706, 24.518], [7.146, 9.139, 19.34], [3.089, 5.458, 23.412], [1.644, 5.458, 24.936], [9.756, 0.21, 22.927], [8.282, 8.669, 20.967], [4.503, 7.203, 22.928], [6.897, 1.952, 24.938], [4.278, 0.186, 20.724], [7.132, 7.196, 17.712], [0.572, 2.0, 20.766], [9.954, 0.427, 20.835], [8.677, 1.515, 16.73], [4.842, 5.755, 16.25], [6.139, 2.872, 20.581], [9.644, 6.576, 18.924], [0.5, 7.205, 24.51], [0.583, 3.407, 16.244], [1.972, 7.206, 23.118], [4.455, 8.954, 24.885], [8.339, 8.955, 23.404], [5.339, 6.327, 18.251], [0.657, 4.307, 19.031], [7.223, 7.205, 23.117], [1.646, 8.953, 24.935], [9.981, 7.378, 20.798], [9.704, 8.956, 24.88], [4.453, 5.458, 24.89], [6.504, 4.735, 18.04], [3.162, 3.42, 19.227], [0.719, 7.691, 17.106], [10.094, 8.093, 12.237], [3.526, 1.926, 21.311], [3.793, 9.705, 13.252], [5.1, 5.554, 20.09], [4.461, 0.537, 16.988], [8.539, 2.092, 21.304], [7.7, 10.212, 15.189], [5.542, 1.286, 15.643], [1.304, 10.479, 12.937], [4.657, 7.866, 13.545], [5.009, 4.744, 14.802], [10.71, 9.918, 15.983], [10.608, 4.881, 13.946], [0.84, 1.67, 17.902], [2.082, 3.273, 17.832], [3.613, 3.825, 14.645], [6.469, 3.705, 14.833], [5.032, 3.815, 9.428], [2.942, 7.693, 14.293], [8.777, 9.153, 17.719], [3.274, 9.983, 16.043], [7.288, 2.03, 19.49], [7.259, 8.751, 16.14], [8.467, 0.543, 19.365], [10.458, 1.45, 16.281], [8.92, 7.855, 15.675], [6.244, 1.829, 18.145], [2.328, 4.892, 17.154]]}, "run_times": ["melt and quench of 2 cells with the learned potential PET-MAD, 64 runs (174 atoms): 3,138 to 5,772 s each on 4 vCPUs (AMD EPYC, Intel Xeon).", "r²SCAN relaxation, 128 runs (174 atoms): 139 to 947 s each on 16 vCPUs (AMD EPYC, Intel Xeon).", "HSE06 single point, 4 runs (174 atoms): 534 to 1,585 s each on 16 vCPUs (AMD EPYC, Intel Xeon)."]}